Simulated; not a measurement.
{"formula": "CuGaSe2", "space_group": "I-42d", "property": "vacancy", "of": {"defect": "Cu vacancy", "charge": 0}, "method": {"name": "r²SCAN supercell, relaxed in a fixed cell", "program": "dft", "known_error": "In 25 pure metals the vacancy's energy was 0.3 eV from the measured one on average and up to 1.1 eV off, and five vacancies other than O's in compounds with a gap were 0.2 to 1.1 eV too low; no alloy or metallic compound was checked, and of magnetic compounds only two oxides, whose O vacancies were 0.3 and 0.9 eV too high."}, "notes": ["It is in a supercell of 64 atoms that repeats every 11.2 Å.", "In the compound the chemical potential of Cu is at most its element's, and wherever it is lower, the vacancy costs less by as much.", "This functional tends to spread holes that may really be localised, with a distortion and a deep level, and no starting structure was made to localise one.", "Only the neutral defect was calculated, though in a crystal with a gap a charged one may cost less.", "The remaining notes are on the crystal's structure and ground state.", "r²SCAN puts Cu's and Ag's filled d levels too high, so such a compound's gap is typically 0.6 to 1.1 eV too narrow, and can close."], "caution": "Some of these results are doubtful; see the notes after them.", "structure": {"cell": {"a": 5.608, "c": 11.097}, "sites": [["Cu", "4a", 0, 0, 0], ["Ga", "4b", 0, 0, 0.5], ["Se", "8d", 0.2464, 0.25, 0.125]], "relaxed_in": "r²SCAN", "starting_structure": "a measured one from the Crystallography Open Database"}, "values": {"formation_energy_with_its_atom_put_in_its_element_eV": 0.19, "the_same_with_no_atom_moved_eV": 0.38, "element_as": "fcc Cu (space group Fm-3m)", "change_of_net_moment_muB": null}, "ground_state": {"method": "r²SCAN", "program": "dft", "energy_above_hull_meV_per_atom": 0, "magnetic_order": "none"}, "notes_on_the_results": {"notes": ["Relaxing moves the nearest atoms: 4 Se by 0.10 Å inwards on average.", "It has no moment in this cell, where both spins share an odd number of electrons equally, though a lone vacancy would have at least one unpaired. The crystal's gap in r²SCAN is 0.57 eV, and the vacancy leaves 1.0 holes in the valence band or near it. Electrons or holes crowd the band of so small a cell, and an estimate of that, 0.16 eV, has been taken off the energy. Even so, the vacancy's energy can lie 0.5 eV from a lone one's.", "A learned potential (PET-OMat) gave DFT its first guess, and found no other low minimum by pushing the atoms around this vacancy."]}, "run_times": {"this_property": ["The learned potential PET-OMat, relaxations of a supercell with a vacancy (63 atoms, 1 defect position): 32 s on 16 vCPUs (AMD EPYC).", "r²SCAN relaxation in a fixed cell, 2 runs (9 k-points): 5.2 min (64 atoms, 4 steps) and 8.9 min (63 atoms, 3 steps) on 16 vCPUs (Intel Xeon).", "r²SCAN single point, 4 runs (63 atoms): from 28 s (9 k-points) to 4.2 min (9 k-points, spin-polarised) on 16 vCPUs (AMD EPYC), summing to 8.1 min.", "r²SCAN single point (8 atoms, 72 k-points): 7 s on 4 vCPUs (AMD EPYC).", "Together these used 6.1 vCPU-hours.", "Its runs, timed or not, include those on the perfect crystal, but not any shared ones behind its element's energy."]}}